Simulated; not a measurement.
{"formula": "FeCr2Se4", "space_group": "C2/m", "property": "dielectric response", "method": {"name": "r²SCAN finite displacements for the vibrations and the Born charges, by forces and Berry phases, and PBEsol+U (U = 2.8 eV on Cr and 3.5 eV on Fe) perturbation theory for the electronic permittivity, at 0 K, in its magnetic order", "program": "dft", "known_error": "In our tests on magnetic insulators, nearly all with a U, PBEsol's electronic permittivity on its own structures was typically 17% above the measured one (17 crystals, whose mean errors ran from 5 to 40%), and in CrN, where it stood in as it does here, both permittivities were about 35% above those of one measured film."}, "notes": ["The indices and the reflectance, at normal incidence, hold well below the gap and above the vibrations, and the polarisability is by Clausius and Mossotti's relation. A single permittivity is a mean over directions, and the single index and the reflectance follow from the mean electronic permittivity. The principal indices are listed lowest first, and the birefringence is their spread.", "Tensors have x along a and y in the plane of a and b, and a Born tensor is that of the atom at its site's listed position, with a row for each direction of the field. An element's sites are numbered in the structure's order.", "The listed frequencies are harmonic, at Γ and transverse, with each degenerate set given once. Stability away from Γ wasn't calculated.", "The remaining notes are on the crystal's structure and ground state.", "r²SCAN's large moments can open a gap in a chalcogenide or pnictide of Fe, Co or Ni that is really a metal, as FeSe is, though a real gap may also be over twice as wide.", "r²SCAN can choose the wrong magnetic order, or give one to a crystal that really has none."], "caution": "Some of these results are doubtful; see the notes after them.", "structure": {"cell": {"a": 13.468, "b": 3.65, "c": 6.29, "beta": 118.41}, "sites": [["Fe", "2a", 0, 0, 0], ["Cr", "4i", 0.2563, 0, 0.2374], ["Se", "4i", 0.1228, 0, 0.7909], ["Se", "4i", 0.3643, 0, 0.7028]], "relaxed_in": "r²SCAN", "starting_structure": "a calculated one from the Materials Project"}, "values": {"static_permittivity": 20.4, "electronic_permittivity": 16.3, "ionic_permittivity": 4.03, "refractive_index": 4.04, "principal_refractive_indices": [3.959, 3.999, 4.159], "birefringence": 0.2, "reflectance_below_the_gap": 0.364, "electronic_polarisability_Å3_per_formula_unit": 27.1, "static_permittivity_tensor": [[20.8, 0, 0.4], [0, 21.6, 0], [0.4, 0, 18.6]], "electronic_permittivity_tensor": [[15.7, 0, -0.1], [0, 17.3, 0], [-0.1, 0, 16.0]], "born_charges_e": [{"site": "Fe", "mean": 2.37, "tensor": [[3.33, 0, 1.09], [0, 1.86, 0], [0.56, 0, 1.91]]}, {"site": "Cr", "mean": 1.98, "tensor": [[1.38, 0, -0.85], [0, 2.6, 0], [-1.11, 0, 1.96]]}, {"site": "Se1", "mean": -1.29, "tensor": [[-1.46, 0, 0.72], [0, -1.32, 0], [0.92, 0, -1.08]]}, {"site": "Se2", "mean": -1.87, "tensor": [[-1.58, 0, -0.42], [0, -2.21, 0], [-0.09, 0, -1.83]]}], "infrared_active_frequencies_cm-1": [94, 133, 152, 156, 160, 212, 247, 251, 286], "permittivity_that_each_adds": [0.21, 0.15, 1.22, 0.47, 0.03, 0.26, 0.75, 0.9, 0.04], "other_optical_frequencies_cm-1": [108, 110, 144, 153, 171, 191, 236, 239, 261], "highest_polar_longitudinal_frequency_cm-1": 287}, "ground_state": {"method": "r²SCAN", "program": "dft", "energy_above_hull_meV_per_atom": 23, "magnetic_order": "antiferromagnetic"}, "notes_on_the_results": {"notes": ["Perturbation theory here doesn't take r²SCAN with spin, so the electronic permittivity is PBEsol+U's, on the same structure. HSE06 gave no electronic permittivity. The response to a field didn't converge with the k-points of our usual mesh, and no finer one was run. So PBEsol stood in for HSE06, with a U of 2.8 eV on Cr and 3.5 eV on Fe. In our tests PBEsol+U's value was 8 to 34% above HSE06's in seven magnets, and 81% in one with a narrow gap, so it doesn't compare well with another crystal's in HSE06.", "Of the 4.03 that the ions add to the mean permittivity, 1.22 comes from the vibration at 152 cm⁻¹ (kinetic energy 55% Se and 44% Fe), 0.90 from that at 251 cm⁻¹ (62% Cr and 32% Se) and 0.75 from that at 247 cm⁻¹ (69% Cr and 30% Se). The lowest vibration that adds 0.1 or more is at 94 cm⁻¹ (76% Fe and 16% Se), and adds 0.21. The polar vibrations' mean frequency, weighted by what each adds and taken over inverse squares, is 171 cm⁻¹.", "The lowest optical vibration's kinetic energy is 76% Fe and 16% Se, and the highest one's 75% Cr and 23% Se.", "With so narrow a gap the electronic permittivity can be far off.", "The structure's symmetry forbids piezoelectricity.", "For comparison, the crystal was relaxed again and calculated wholly in PBEsol, with a U of 2.8 eV on Cr and 3.5 eV on Fe. Its volume there is 0.3% smaller. That gives a mean electronic permittivity of 16.58 and a static one of 20.4, with the lowest vibration at 101 cm⁻¹. That relaxation, and any run in PBEsol with phonons or Berry phases, count in this record's times, but not in its values.", "The remaining notes are on the crystal's structure and ground state.", "Against the structure on which the magnetic orders were first compared, the lowest one's relaxation strains the crystal by up to 2.0% and shifts atoms by up to 0.06 Å."]}, "run_times": {"this_property": ["r²SCAN finite-difference Γ-point phonons with their ground state (14 atoms, 180 k-points, spin-polarised): 30 min on 16 vCPUs (AMD EPYC).", "r²SCAN single point with Berry-phase polarisation, 15 runs (14 atoms, 10×10×10 k-mesh, spin-polarised): 7.8 to 23 min each on 32 vCPUs (AMD EPYC), summing to 3.7 h.", "HSE06 single point (14 atoms, 36 k-points, spin-polarised): 72 s on 16 vCPUs (AMD EPYC).", "HSE06 DFPT permittivity and Born charges with their ground state (14 atoms, 36 k-points, spin-polarised): 47 min on 32 vCPUs (AMD EPYC).", "PBEsol+U single point, 6 runs (14 atoms, spin-polarised): from 8 s (20 k-points, light settings) to 19 s (40 k-points) on 4 vCPUs (AMD EPYC), summing to 77 s.", "PBEsol+U single point, 2 runs (14 atoms, spin-polarised): 21 s (160 k-points) and 24 s (180 k-points) on 16 vCPUs (AMD EPYC).", "PBEsol+U search for the lowest filling of the orbitals, 3 runs (14 atoms, spin-polarised, light settings): from 10 s to 2.3 min (both of those: 15 k-points) on 4 vCPUs (AMD EPYC), summing to 2.7 min.", "PBEsol+U single point with band energies, 6 runs (14 atoms, spin-polarised): from 19 s (180 k-points, bands at 30 k-points) to 55 s (160 k-points, bands at 272 k-points) on 16 vCPUs (AMD EPYC), summing to 3.4 min.", "PBEsol+U DFPT permittivity and Born charges with their ground state (14 atoms, 180 k-points, spin-polarised): 45 min on 32 vCPUs (Intel Xeon).", "PBEsol+U relaxation, 3 runs (14 atoms, spin-polarised): from 28 s (100 k-points, 6 steps) to 64 s (80 k-points, 3 steps) on 16 vCPUs (AMD EPYC), summing to 2.0 min.", "PBEsol+U DFPT Γ-point phonons, permittivity and Born charges with their ground state (14 atoms, 160 k-points, spin-polarised): 89 min on 32 vCPUs (Intel Xeon).", "Together these used 224 vCPU-hours."]}}